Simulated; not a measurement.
{"material": "amorphous La₀.₉Zr₀.₁O₁.₅₅ on GaN", "family": "amorphous insulators on GaN and silicon carbide", "design": {"channel": "GaN", "host": "La", "guest": "Zr", "share": 0.1, "nitrogen": 0}, "what": "one cell of amorphous La₀.₉Zr₀.₁O₁.₅₅", "formula": "La32Zr4O56", "method": "Quenched from the melt with the learned potential PET-MAD, which also gave the vibrations, and relaxed with its cell in r²SCAN (our DFT code). The gap with vibrations is from one snapshot, so its difference from the gap at rest is noisy. A gap is at Γ. It passes over one filled level for every 20 anions, and up to as many empty ones that are spread over fewer than ten atoms. The optical permittivity is from r²SCAN in VASP.", "check_against_measurements": {"summary": "Barriers for holes were compared with 18 photoemission values from three groups, mostly of simple oxides on GaN. A change of insulator within one group's values was 0.63 eV off, against 1.03 eV for predicting no change, but among the metal oxides alone it was hardly better than predicting no change. Barriers for electrons failed the same check (1.6 eV off, no better than no change), and oxynitrides, the interface's own dipole and the other properties are unchecked.", "properties": {"barrier for holes": {"bar": "missed, with an error in a change of 0.63 eV, where 0.5 was allowed and predicting no change gives 1.03", "least_change_taken_as_resolved": "0.65 eV"}}, "failed": {"barrier for electrons": "an error in a change of 1.63 eV, against a bar of 0.50 and 1.60 for predicting no change"}}, "known_limit": "Against 12 measured cases on GaN and SiC, ten of this method's conduction edges were within about 0.8 eV, as often high as low. MgO's was about 3 eV too low, and that of an oxide of Al and Ti 1.5 eV too high. So a change in the barrier for electrons between insulators was no better than predicting none.", "caveats": ["By our own rule, a cell is partly crystallised if its cations' strongest Bragg peak is over half a perfect crystal's. Glassy ones have 0.15 to 0.4 of it, and some lie between.", "The hybrid's gaps of these glasses can miss those of real films by about 2 eV either way. Silica's is 9.9 eV against a measured 8.9 (Afanas'ev and Stesmans, 2000), and MgO's barriers on GaN are 2.3 eV for holes and 0.1 for electrons, against a measured 1.2 and 2.8 (Supardan and colleagues, 2019)."], "quench_ps": 13.8, "partly_crystallised": true, "density_g_cm3": 6.231, "optical_permittivity_zz": 4.333, "gap_ev": {"r2scan": 3.941, "hse06": 4.937, "dielectric_dependent_pbe0": 5.512, "dielectric_dependent_pbe0_with_vibrations": 5.171}, "cations": {"La": {"anions_around": 6.844, "median_bond_angstrom": 2.481}, "Zr": {"anions_around": 5.25, "median_bond_angstrom": 2.075}}, "largest_force_left_ev_angstrom": 0.025, "structure_from_learned_potential": {"lattice_angstrom": [[11.449, 0.0, 0.0], [0.0, 11.449, 0.0], [0.0, 0.0, 11.449]], "sites_fractional": [["La", 0.2038, 0.6957, 0.9896], ["O", 0.4032, 0.7262, 0.0618], ["O", 0.0528, 0.4785, 0.3591], ["La", 0.4499, 0.3591, 0.9318], ["La", 0.6196, 0.1059, 0.9231], ["O", 0.1219, 0.6127, 0.5812], ["La", 0.0669, 0.1477, 0.6351], ["O", 0.5537, 0.5374, 0.408], ["O", 0.2026, 0.9132, 0.0321], ["O", 0.5692, 0.3035, 0.1953], ["O", 0.6548, 0.9573, 0.7593], ["La", 0.139, 0.7675, 0.7017], ["O", 0.457, 0.014, 0.5573], ["O", 0.8845, 0.0212, 0.6036], ["La", 0.7237, 0.4288, 0.0908], ["La", 0.536, 0.9429, 0.3677], ["O", 0.7787, 0.1718, 0.7841], ["La", 0.236, 0.4046, 0.4123], ["La", 0.7023, 0.8004, 0.0931], ["O", 0.8041, 0.4401, 0.3582], ["O", 0.0694, 0.6099, 0.8445], ["La", 0.1728, 0.3933, 0.0893], ["O", 0.7613, 0.6257, 0.1777], ["O", 0.7213, 0.7193, 0.8956], ["O", 0.5326, 0.7242, 0.6993], ["O", 0.3354, 0.4164, 0.2185], ["O", 0.3099, 0.8966, 0.3601], ["La", 0.7047, 0.3858, 0.7497], ["La", 0.2184, 0.1118, 0.9115], ["La", 0.3994, 0.2294, 0.6185], ["La", 0.6248, 0.3427, 0.3972], ["Zr", 0.2791, 0.9551, 0.5292], ["O", 0.2134, 0.1204, 0.4877], ["O", 0.4393, 0.9916, 0.9314], ["La", 0.9688, 0.6057, 0.2141], ["O", 0.9506, 0.7331, 0.0311], ["O", 0.0274, 0.0817, 0.8308], ["La", 0.7214, 0.7539, 0.6689], ["La", 0.3952, 0.9224, 0.108], ["La", 0.1662, 0.4326, 0.7574], ["O", 0.3202, 0.4244, 0.6062], ["O", 0.9593, 0.4165, 0.1232], ["O", 0.4877, 0.199, 0.7976], ["La", 0.4252, 0.597, 0.5735], ["O", 0.1576, 0.2665, 0.2741], ["O", 0.6821, 0.1013, 0.371], ["O", 0.0686, 0.1275, 0.0768], ["O", 0.8189, 0.0182, 0.0099], ["O", 0.6087, 0.9984, 0.1426], ["La", 0.1714, 0.0682, 0.2855], ["La", 0.0017, 0.9339, 0.0974], ["Zr", 0.898, 0.6456, 0.8871], ["O", 0.5647, 0.7707, 0.2604], ["O", 0.2456, 0.9782, 0.709], ["O", 0.2307, 0.2306, 0.7368], ["O", 0.3189, 0.593, 0.395], ["O", 0.8057, 0.2303, 0.1486], ["La", 0.6909, 0.0868, 0.6013], ["La", 0.7093, 0.6575, 0.3745], ["La", 0.8667, 0.9693, 0.8096], ["La", 0.9453, 0.5202, 0.5287], ["O", 0.6547, 0.3107, 0.9428], ["O", 0.4201, 0.2807, 0.4006], ["O", 0.9348, 0.0866, 0.3045], ["O", 0.1057, 0.8881, 0.5209], ["O", 0.0278, 0.3461, 0.6124], ["O", 0.2913, 0.4957, 0.936], ["O", 0.5447, 0.5185, 0.0487], ["O", 0.3282, 0.2389, 0.0508], ["O", 0.0974, 0.3177, 0.9142], ["O", 0.8161, 0.8966, 0.2272], ["La", 0.4359, 0.9009, 0.7498], ["La", 0.1737, 0.7283, 0.3927], ["La", 0.434, 0.593, 0.2189], ["Zr", 0.7608, 0.0721, 0.2121], ["O", 0.0682, 0.8697, 0.2729], ["O", 0.3161, 0.7813, 0.573], ["O", 0.3157, 0.7378, 0.8197], ["O", 0.9182, 0.7708, 0.7531], ["O", 0.6937, 0.8496, 0.4824], ["O", 0.6216, 0.277, 0.5865], ["La", 0.9275, 0.2315, 0.9642], ["La", 0.4984, 0.6428, 0.8907], ["O", 0.8336, 0.4826, 0.8961], ["La", 0.9137, 0.908, 0.4207], ["O", 0.1702, 0.6089, 0.1666], ["La", 0.9487, 0.2991, 0.2902], ["Zr", 0.4078, 0.2531, 0.2213], ["O", 0.9194, 0.6948, 0.4042], ["O", 0.5252, 0.4779, 0.7752], ["O", 0.7589, 0.5624, 0.6151], ["O", 0.3755, 0.081, 0.2411]]}, "structure_after_r2scan": {"lattice_angstrom": [[12.166, -0.1, -0.119], [-0.1, 10.811, -0.304], [-0.119, -0.304, 11.572]], "sites_fractional": [["La", 0.1945, 0.7196, 0.0088], ["O", 0.3724, 0.7363, 0.0811], ["O", 0.0363, 0.4724, 0.353], ["La", 0.4445, 0.3268, 0.9492], ["La", 0.6611, 0.0882, 0.9292], ["O", 0.1139, 0.64, 0.5534], ["La", 0.0613, 0.159, 0.631], ["O", 0.5585, 0.5728, 0.4058], ["O", 0.2155, 0.9454, 0.0443], ["O", 0.5604, 0.3226, 0.2192], ["O", 0.6616, 0.9524, 0.739], ["La", 0.1525, 0.7823, 0.7019], ["O", 0.4455, 0.0322, 0.5728], ["O", 0.8941, 0.0549, 0.5871], ["La", 0.7045, 0.4131, 0.1186], ["La", 0.4915, 0.9629, 0.3742], ["O", 0.7941, 0.1752, 0.7953], ["La", 0.2058, 0.3988, 0.4368], ["La", 0.7046, 0.7807, 0.0422], ["O", 0.79, 0.4045, 0.3228], ["O", 0.0903, 0.627, 0.8377], ["La", 0.1783, 0.392, 0.1027], ["O", 0.7589, 0.6222, 0.1633], ["O", 0.7477, 0.652, 0.8646], ["O", 0.5235, 0.7109, 0.6987], ["O", 0.329, 0.4207, 0.2271], ["O", 0.29, 0.926, 0.3762], ["La", 0.7014, 0.3941, 0.7662], ["La", 0.2136, 0.1126, 0.9069], ["La", 0.4173, 0.2682, 0.6325], ["La", 0.6371, 0.3754, 0.4294], ["Zr", 0.2721, 0.9917, 0.5463], ["O", 0.234, 0.1729, 0.5373], ["O", 0.5447, 0.8255, 0.9356], ["La", 0.9573, 0.6098, 0.2035], ["O", 0.9547, 0.7276, 0.0174], ["O", 0.0302, 0.071, 0.8194], ["La", 0.7058, 0.7248, 0.6728], ["La", 0.4322, 0.9401, 0.0649], ["La", 0.1907, 0.4424, 0.7795], ["O", 0.3099, 0.4508, 0.6149], ["O", 0.9474, 0.4128, 0.1033], ["O", 0.4604, 0.0758, 0.9049], ["La", 0.4147, 0.6142, 0.5512], ["O", 0.158, 0.2508, 0.2898], ["O", 0.6468, 0.1076, 0.3771], ["O", 0.0397, 0.1438, 0.0939], ["O", 0.8154, 0.948, 0.9612], ["O", 0.6186, 0.0029, 0.1149], ["La", 0.1986, 0.053, 0.2308], ["La", 0.96, 0.9498, 0.1011], ["Zr", 0.9203, 0.6302, 0.8641], ["O", 0.548, 0.7963, 0.2638], ["O", 0.2501, 0.9941, 0.7252], ["O", 0.3114, 0.2655, 0.7995], ["O", 0.3097, 0.6071, 0.3856], ["O", 0.7904, 0.1908, 0.1204], ["La", 0.6989, 0.0762, 0.5859], ["La", 0.7041, 0.7041, 0.3492], ["La", 0.8779, 0.9602, 0.7744], ["La", 0.9447, 0.5334, 0.5243], ["O", 0.6437, 0.3044, 0.944], ["O", 0.4265, 0.3043, 0.4223], ["O", 0.8903, 0.0916, 0.3178], ["O", 0.1051, 0.9319, 0.5322], ["O", 0.0595, 0.3621, 0.5908], ["O", 0.292, 0.497, 0.9564], ["O", 0.5376, 0.5258, 0.0545], ["O", 0.3125, 0.2223, 0.0781], ["O", 0.1118, 0.3088, 0.9068], ["O", 0.7976, 0.8897, 0.2194], ["La", 0.4466, 0.9072, 0.7525], ["La", 0.1723, 0.7401, 0.3864], ["La", 0.4346, 0.605, 0.2195], ["Zr", 0.7341, 0.0678, 0.2325], ["O", 0.0591, 0.8797, 0.2616], ["O", 0.3129, 0.8009, 0.5781], ["O", 0.3089, 0.7518, 0.8291], ["O", 0.9173, 0.7423, 0.7239], ["O", 0.7225, 0.8594, 0.5002], ["O", 0.621, 0.272, 0.6082], ["La", 0.9324, 0.26, 0.9413], ["La", 0.4589, 0.6291, 0.8941], ["O", 0.8916, 0.4479, 0.8398], ["La", 0.9256, 0.9156, 0.4209], ["O", 0.1481, 0.6097, 0.1659], ["La", 0.9535, 0.2815, 0.2613], ["Zr", 0.4115, 0.2676, 0.2507], ["O", 0.9056, 0.6954, 0.3936], ["O", 0.5076, 0.4296, 0.7833], ["O", 0.7477, 0.5243, 0.59], ["O", 0.4015, 0.0759, 0.2404]]}, "run_times": ["r²SCAN and HSE06 on the channel's crystal in our DFT code (4 atoms): 11 s on 16 vCPUs (Intel Xeon).", "melt, quench and vibrations of the glass with PET-MAD, 6 runs (92 atoms): 1,346 to 2,226 s each on 4 vCPUs (AMD EPYC).", "r²SCAN relaxation of the glass in our DFT code, 6 runs (92 atoms): 296 to 988 s each on 16 vCPUs (AMD EPYC, Intel Xeon).", "levels of the glass in our DFT code, once with HSE06 and twice with dielectric-dependent PBE0, 6 runs (92 atoms): 270 to 587 s each on 16 vCPUs (AMD EPYC, Intel Xeon).", "melt and quench of the insulator on the channel with PET-MAD, 10 runs (274 atoms): 1,052 to 1,967 s each on 16 vCPUs (AMD EPYC).", "r²SCAN relaxation of the stack in our DFT code, 10 runs (364 atoms): 692 to 1,546 s each on 16 vCPUs (AMD EPYC, Intel Xeon)."]}